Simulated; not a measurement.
{"series": "H that leaves one passivated site, to end in a back bond (at H104, a dangling bond on Si, backed by two Si and one Ge) in a stack of HfO₂/SiO₂ on Si₀.₇₅Ge₀.₂₅(001), by the charge", "what_changes": "the charge", "about": "These values are gathered from the members' own records, and the series may have further members that aren't given here. A pair of members is compared in the methods that have both. The methods disagree on it if two put it in opposite orders, each by more than any stated margin, and it's otherwise too close to tell if one is within that margin. Signs are counted likewise. A percentage is null where the mean size is within the margin. Agreement between methods doesn't show that they're right.", "quantities": [{"quantity": "the reverse barrier, in eV", "methods_and_checks": [{"for": ["−1"], "about": "Plane-wave PAW DFT, with waves that fade out about a cutoff of 510 eV and end at 561, the one k-point (¼, ¼, ¼) and 0.01 eV of Gaussian smearing. A learned potential proposed each route, and r²SCAN and HSE06 each relaxed its ends and its elastic band, unless a member's note says otherwise. The other hybrids are single points on HSE06's path, and the other functionals on r²SCAN's. Each member has its own lowest route, so the partner atoms can differ, as well as what the series changes. A route has a start and an end. Each is this route's own local minimum, with the reactants or the products side by side, and their lowest form can lie well under it. Against 10 measured activation energies of H₂'s reaction with dangling bonds and of the H's loss, with zero-point terms, HSE06 was 0.35 eV off on average (16% of their size). That missed our marks, but beat predicting no change between like cases. The others' mean misses were: HISS 0.36 eV (17%), r²SCAN 0.39 eV (18%). At the Si and Ge of a channel, its barriers counted from H₂ in the gas were on average 0.33 eV too low (21%), and its energies to free an H atom 0.48 eV too high (18%). Some of the measured barriers count from H₂ dissolved in the oxide, which could move that first error by 0.1 eV (6%) either way. Those are all in Si, SiGe, SiC or SiO₂, and no other material's, passivant's or step's energy was checked. For HfO₂/SiO₂ on Si₀.₇₅Ge₀.₂₅(001), the HSE06 barrier for holes from amorphous HfO₂ into amorphous SiO₂, as a mean over its interfaces, is 0.54 eV (53%) under the median of 2 laboratories' measurements. "}, {"for": ["no added charge"], "about": "Plane-wave PAW DFT, with waves that fade out about a cutoff of 510 eV and end at 561, the one k-point (¼, ¼, ¼) and 0.01 eV of Gaussian smearing. A learned potential proposed each route, and r²SCAN and HSE06 each relaxed its ends and its elastic band, unless a member's note says otherwise. The other hybrids are single points on HSE06's path, and the other functionals on r²SCAN's. Each member has its own lowest route, so the partner atoms can differ, as well as what the series changes. A route has a start and an end. Each is this route's own local minimum, with the reactants or the products side by side, and their lowest form can lie well under it. Against 10 measured activation energies of H₂'s reaction with dangling bonds and of the H's loss, with zero-point terms, HSE06 was 0.35 eV off on average (16% of their size). That missed our marks, but beat predicting no change between like cases. The others' mean misses were: HISS 0.36 eV (17%), r²SCAN 0.39 eV (18%). At the Si and Ge of a channel, its barriers counted from H₂ in the gas were on average 0.33 eV too low (21%), and its energies to free an H atom 0.48 eV too high (18%). Some of the measured barriers count from H₂ dissolved in the oxide, which could move that first error by 0.1 eV (6%) either way. Those are all in Si, SiGe, SiC or SiO₂, and no other material's, passivant's or step's energy was checked."}], "members": [{"member": "−1", "note": "It breaks Si92–Si93 and Si93–H290. It forms Si92–H290. In HSE06 and r²SCAN H290 ends on Si92 alone, and not midway in a bond.", "HSE06": 0.33, "HISS": 0.37, "r²SCAN": 0.32}, {"member": "no added charge", "note": "It breaks Si92–Si93. It forms Si92–H290.", "HSE06": 0.29, "HISS": 0.34, "r²SCAN": 0.27, "RPBE": 0.29}], "agreement": {"margin": 0.05, "all methods": {"on_each_member's_sign": {"agree": 2, "disagree": 0}, "on_each_pair's_order": {"agree": 0, "disagree": 0, "too_close_to_tell": 1}}, "HISS against HSE06": {"on_each_member's_sign": {"agree": 2, "disagree": 0}, "on_each_pair's_order": {"agree": 0, "disagree": 0, "too_close_to_tell": 1}, "mean_difference": 0.045, "mean_absolute_difference_as_percent_of_the_mean_size": 14.5, "mean_absolute_difference_in_changes_between_members_as_percent_of_their_mean_size": null}, "r²SCAN against HSE06": {"on_each_member's_sign": {"agree": 2, "disagree": 0}, "on_each_pair's_order": {"agree": 0, "disagree": 0, "too_close_to_tell": 1}, "mean_difference": -0.015, "mean_absolute_difference_as_percent_of_the_mean_size": 4.8, "mean_absolute_difference_in_changes_between_members_as_percent_of_their_mean_size": null}}}, {"quantity": "the top's height over the separated reactants, with the site neutral, any molecule in the gas and any carrier at the band edge of Si₀.₇₅Ge₀.₂₅, in eV", "methods_and_checks": [{"for": ["−1"], "about": "Plane-wave PAW DFT, with waves that fade out about a cutoff of 510 eV and end at 561, the one k-point (¼, ¼, ¼) and 0.01 eV of Gaussian smearing. A learned potential proposed each route, and r²SCAN and HSE06 each relaxed its ends and its elastic band, unless a member's note says otherwise. The other hybrids are single points on HSE06's path, and the other functionals on r²SCAN's. Each member has its own lowest route, so the partner atoms can differ, as well as what the series changes. A route has a start and an end. Each is this route's own local minimum, with the reactants or the products side by side, and their lowest form can lie well under it. Against 10 measured activation energies of H₂'s reaction with dangling bonds and of the H's loss, with zero-point terms, HSE06 was 0.35 eV off on average (16% of their size). That missed our marks, but beat predicting no change between like cases. The others' mean misses were: HISS 0.36 eV (17%), r²SCAN 0.39 eV (18%). At the Si and Ge of a channel, its barriers counted from H₂ in the gas were on average 0.33 eV too low (21%), and its energies to free an H atom 0.48 eV too high (18%). Some of the measured barriers count from H₂ dissolved in the oxide, which could move that first error by 0.1 eV (6%) either way. Those are all in Si, SiGe, SiC or SiO₂, and no other material's, passivant's or step's energy was checked. For HfO₂/SiO₂ on Si₀.₇₅Ge₀.₂₅(001), the HSE06 barrier for holes from amorphous HfO₂ into amorphous SiO₂, as a mean over its interfaces, is 0.54 eV (53%) under the median of 2 laboratories' measurements. "}, {"for": ["no added charge"], "about": "Plane-wave PAW DFT, with waves that fade out about a cutoff of 510 eV and end at 561, the one k-point (¼, ¼, ¼) and 0.01 eV of Gaussian smearing. A learned potential proposed each route, and r²SCAN and HSE06 each relaxed its ends and its elastic band, unless a member's note says otherwise. The other hybrids are single points on HSE06's path, and the other functionals on r²SCAN's. Each member has its own lowest route, so the partner atoms can differ, as well as what the series changes. A route has a start and an end. Each is this route's own local minimum, with the reactants or the products side by side, and their lowest form can lie well under it. Against 10 measured activation energies of H₂'s reaction with dangling bonds and of the H's loss, with zero-point terms, HSE06 was 0.35 eV off on average (16% of their size). That missed our marks, but beat predicting no change between like cases. The others' mean misses were: HISS 0.36 eV (17%), r²SCAN 0.39 eV (18%). At the Si and Ge of a channel, its barriers counted from H₂ in the gas were on average 0.33 eV too low (21%), and its energies to free an H atom 0.48 eV too high (18%). Some of the measured barriers count from H₂ dissolved in the oxide, which could move that first error by 0.1 eV (6%) either way. Those are all in Si, SiGe, SiC or SiO₂, and no other material's, passivant's or step's energy was checked."}], "members": [{"member": "−1", "note": "It breaks Si92–Si93 and Si93–H290. It forms Si92–H290. In HSE06 and r²SCAN H290 ends on Si92 alone, and not midway in a bond.", "HSE06": 2.1, "HISS": 2.22, "r²SCAN": 2.05}, {"member": "no added charge", "note": "It breaks Si92–Si93. It forms Si92–H290.", "HSE06": 1.7, "HISS": 1.86, "r²SCAN": 1.62, "RPBE": 1.54}], "agreement": {"margin": 0.05, "all methods": {"on_each_member's_sign": {"agree": 2, "disagree": 0}, "on_each_pair's_order": {"agree": 1, "disagree": 0}}, "HISS against HSE06": {"on_each_member's_sign": {"agree": 2, "disagree": 0}, "on_each_pair's_order": {"agree": 1, "disagree": 0}, "mean_difference": 0.14, "mean_absolute_difference_as_percent_of_the_mean_size": 7.4, "mean_absolute_difference_in_changes_between_members_as_percent_of_their_mean_size": 10.0}, "r²SCAN against HSE06": {"on_each_member's_sign": {"agree": 2, "disagree": 0}, "on_each_pair's_order": {"agree": 1, "disagree": 0}, "mean_difference": -0.065, "mean_absolute_difference_as_percent_of_the_mean_size": 3.4, "mean_absolute_difference_in_changes_between_members_as_percent_of_their_mean_size": 7.5}}}]}